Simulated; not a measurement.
{"formula": "Ti2S3", "space_group": "C2/c", "property": "electric field gradients and quadrupole couplings", "method": {"name": "r²SCAN", "program": "dft", "known_error": "In our tests on 74 crystals, none a known magnet or with a U, 83 quadrupole couplings lay typically 10% from the measured ones, but small ones can be far off, and in four salts with nearly degenerate d orbitals Fe's Mössbauer splittings were mostly 1.6 to 3 times too large."}, "notes": ["The gradients are for atoms at rest. Vzz is the tensor's principal value of largest size. A coupling is the size of eQVzz/h, for the isotope's tabulated quadrupole moment Q (Stone, IAEA, INDC(NDS)-0833, 2021). A site's number counts its element's sites in the structure's order.", "The gradients are those of the magnetic state, whose order, uneven filling of the orbitals or slight distortion can give a site a gradient or an asymmetry that the structure's symmetry forbids. Where it makes a site's atoms differ, the largest is given. An NQR line leaves out the hyperfine field of that order, which would split it.", "The remaining notes are on the crystal's structure and ground state.", "The crystal lies 47 meV per atom above another structure of this formula, one built by analogy with a form of Hf₂Se₃, in space group Cc."], "caution": "Some of these results are doubtful; see the notes after them.", "structure": {"cell": {"a": 10.379, "b": 5.971, "c": 11.785, "beta": 106.87}, "sites": [["Ti", "8f", 0.0458, 0.0838, 0.8832], ["Ti", "8f", 0.125, 0.4156, 0.1209], ["S", "4c", 0.25, 0.25, 0], ["S", "4e", 0, 0.5873, 0.25], ["S", "8f", 0.0879, 0.2529, 0.4989], ["S", "8f", 0.1639, 0.0795, 0.2477]], "relaxed_in": "r²SCAN", "starting_structure": "a calculated one from the Materials Project"}, "values": {"sites": {"Ti1": {"Vzz_1e21_V_per_m2": 1.55, "asymmetry": 0.94, "Vzz_axis": "at 47° to its shortest bond (to S)", "isotope": "49Ti", "quadrupole_coupling_size_MHz": 9.25, "highest_NQR_line_MHz": 1.79}, "Ti2": {"Vzz_1e21_V_per_m2": -1.1, "asymmetry": 0.87, "Vzz_axis": "towards a neighbouring S", "isotope": "49Ti", "quadrupole_coupling_size_MHz": 6.56, "highest_NQR_line_MHz": 1.29}, "S1": {"Vzz_1e21_V_per_m2": -3.36, "asymmetry": 0.24, "isotope": "33S", "quadrupole_coupling_size_MHz": 5.64, "highest_NQR_line_MHz": 2.85}, "S2": {"Vzz_1e21_V_per_m2": -4.32, "asymmetry": 0.1, "isotope": "33S", "quadrupole_coupling_size_MHz": 7.25, "highest_NQR_line_MHz": 3.63}, "S3": {"Vzz_1e21_V_per_m2": 0.64, "asymmetry": 0.93, "isotope": "33S", "quadrupole_coupling_size_MHz": 1.07, "highest_NQR_line_MHz": 0.609}, "S4": {"Vzz_1e21_V_per_m2": -3.79, "asymmetry": 0.1, "isotope": "33S", "quadrupole_coupling_size_MHz": 6.35, "highest_NQR_line_MHz": 3.18}}}, "ground_state": {"method": "r²SCAN", "program": "dft", "energy_above_hull_meV_per_atom": 47, "magnetic_order": "antiferromagnetic", "kind_of_order_is_decided_in_this_method": false}, "notes_on_the_results": {"notes": ["At S1, S2, S3 and S4, a coarser mesh of k-points may change the gradient by up to a quarter, or by 0.04 × 10²¹ V/m² where it is small.", "Where the asymmetry is near 1, Vzz's sign and axis say little.", "The remaining notes are on the crystal's structure and ground state.", "The magnetic order is undecided, since the lowest states are too close to rank with confidence. DFT often gives a metal weak moments that the real one lacks, so this one's may not be real."]}, "run_times": {"this_property": ["r²SCAN single point with electric field gradients, 2 runs (40 atoms, spin-polarised): 3.5 min (80 k-points) and 4.8 min (144 k-points) on 16 vCPUs (AMD EPYC)."]}}